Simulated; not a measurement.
{"formula": "Mn5S6", "space_group": "C2/m", "property": "electric field gradients and quadrupole couplings", "method": {"name": "r²SCAN", "program": "dft", "known_error": "In our tests on 74 crystals, none a known magnet or with a U, 83 quadrupole couplings lay typically 10% from the measured ones, but small ones can be far off, and in four salts with nearly degenerate d orbitals Fe's Mössbauer splittings were mostly 1.6 to 3 times too large."}, "notes": ["The gradients are for atoms at rest. Vzz is the tensor's principal value of largest size. A coupling is the size of eQVzz/h, for the isotope's tabulated quadrupole moment Q (Stone, IAEA, INDC(NDS)-0833, 2021). A site's number counts its element's sites in the structure's order.", "The remaining notes are on the crystal's structure and ground state.", "Without a U, r²SCAN can turn an insulating sulfide or selenide with moments into a metal, as r²SCAN did GaV₄S₈ in our tests, though most such metals had no gap in HSE06 either.", "r²SCAN can give a metal moments that are too large, or that the real one lacks, and can choose the wrong order.", "r²SCAN's large moments on Mn made several metals' volumes over 5% too large in our tests."], "caution": "Some of these results are doubtful; see the notes after them.", "values": {"sites": {"Mn1": {"Vzz_1e21_V_per_m2": -3.85, "asymmetry": 0.12, "Vzz_axis": "towards a neighbouring S", "isotope": "55Mn", "quadrupole_coupling_size_MHz": 30.7, "highest_NQR_line_MHz": 9.19}, "Mn2": {"Vzz_1e21_V_per_m2": 1.79, "asymmetry": 0.2, "Vzz_axis": "towards a neighbouring S", "isotope": "55Mn", "quadrupole_coupling_size_MHz": 14.2, "highest_NQR_line_MHz": 4.24}, "Mn3": {"Vzz_1e21_V_per_m2": -0.35, "asymmetry": 0.55, "Vzz_axis": "towards a neighbouring S", "isotope": "55Mn", "quadrupole_coupling_size_MHz": 2.79, "highest_NQR_line_MHz": 0.794}, "S1": {"Vzz_1e21_V_per_m2": -4.13, "asymmetry": 0.1, "isotope": "33S", "quadrupole_coupling_size_MHz": 6.93, "highest_NQR_line_MHz": 3.47}, "S2": {"Vzz_1e21_V_per_m2": -3.57, "asymmetry": 0.04, "isotope": "33S", "quadrupole_coupling_size_MHz": 5.98, "highest_NQR_line_MHz": 2.99}}}, "structure": {"cell": {"a": 6.222, "b": 10.768, "c": 6.205, "beta": 109.96}, "sites": [["Mn", "2a", 0, 0, 0], ["Mn", "4g", 0, 0.3327, 0], ["Mn", "4h", 0, 0.1669, 0.5], ["S", "4i", 0.2418, 0, 0.7582], ["S", "8j", 0.2444, 0.1723, 0.2485]], "relaxed_in": "r²SCAN", "starting_structure": "a calculated one from the Alexandria database"}, "ground_state": {"method": "r²SCAN", "program": "dft", "energy_above_hull_meV_per_atom": 31, "magnetic_order": "antiferromagnetic"}, "notes_on_the_results": {"notes": ["At Mn3, a coarser mesh of k-points changes the gradient by 16%.", "By Löwdin's projections, Mn1's d orbitals hold 5.33 electrons, and dxy + dx²−y² − (dxz + dyz)/2 − dz² is −0.03, with z along the axis of Vzz; Mn2's d orbitals hold 5.33 electrons, and dxy + dx²−y² − (dxz + dyz)/2 − dz² is +0.01, with z along the axis of Vzz; Mn3's d orbitals hold 5.32 electrons, and dxy + dx²−y² − (dxz + dyz)/2 − dz² is −0.01, with z along the axis of Vzz. These counts move charge from anions to cations, so they compare only between sites with like neighbours, and to about 0.03 electron. A positive imbalance makes Vzz more positive, but uneven p orbitals, which aren't counted, often outweigh it.", "At S1 and S2, a coarser mesh of k-points may change the gradient by up to a quarter, or by 0.04 × 10²¹ V/m² where it is small.", "The gradients are those of the magnetic state, whose order, uneven filling of the orbitals or slight distortion can give a site a gradient or an asymmetry that the structure's symmetry forbids. Where it makes a site's atoms differ, the largest is given. Vzz runs from −3.57 to −3.01 at S2. An NQR line leaves out the hyperfine field of that order, which would split it.", "The remaining notes are on the crystal's structure and ground state.", "In its magnetic order, a distortion strains the crystal by up to 0.6% and shifts atoms by up to 0.02 Å, which is averaged out in the structure that is given."]}, "run_times": {"this_property": ["r²SCAN single point with electric field gradients, 2 runs (22 atoms, spin-polarised): 1.7 min (256 k-points) and 3.2 min (486 k-points) on 16 vCPUs (Intel Xeon).", "r²SCAN single point (22 atoms, 256 k-points, spin-polarised): 2.8 min on 16 vCPUs (Intel Xeon).", "Together these used 2.0 vCPU-hours."]}}